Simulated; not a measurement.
{"formula": "KAu(IO3)4", "space_group": "P1", "property": "elastic stiffness", "method": {"name": "r²SCAN, from the stresses under strains of about 1% with the atoms relaxed, at 0 K", "program": "dft", "known_error": "In our tests of r²SCAN on semiconductors and insulators without moments, the bulk modulus was typically 6% from the measured one (167 crystals), and the shear modulus 4%, mostly too high (57)."}, "notes": ["The constants are the independent ones, in Voigt's notation, with x along a and y in the plane of a and b.", "The first three moduli are a polycrystal's, as Hill's means of Reuss's and Voigt's bounds, and they give the sound speeds and the Debye temperature. The hydrostatic bulk modulus is a single crystal's, in the limit of zero pressure. The minimum conductivity is Cahill's estimate of what vibrations alone would carry in the same solid fully disordered, at high temperature, and isn't the crystal's.", "An elastically stable crystal can still have unstable vibrations.", "The values leave out spin–orbit coupling.", "The remaining notes are on the crystal's structure and ground state.", "In our tests on compounds of Rh, Ir, Pd, Pt or Au with oxygen or a halogen, the gap in r²SCAN was typically 30 to 50% narrower than HSE06's, which may itself be too wide."], "structure": {"cell": {"a": 5.745, "b": 7.258, "c": 8.151, "alpha": 105.17, "beta": 93.59, "gamma": 112.18}, "sites": [["K", "1a", 0.0011, 0.0013, 0.0015], ["Au", "1a", 0.223, 0.9982, 0.4874], ["I", "1a", 0.3102, 0.6874, 0.699], ["I", "1a", 0.3171, 0.6434, 0.1785], ["I", "1a", 0.6206, 0.3458, 0.8588], ["I", "1a", 0.6921, 0.3085, 0.3505], ["O", "1a", 0.0327, 0.4028, 0.1152], ["O", "1a", 0.075, 0.7651, 0.5874], ["O", "1a", 0.1213, 0.8012, 0.2496], ["O", "1a", 0.1604, 0.6825, 0.8866], ["O", "1a", 0.2918, 0.2016, 0.7205], ["O", "1a", 0.3491, 0.231, 0.3839], ["O", "1a", 0.4494, 0.6528, 0.388], ["O", "1a", 0.4902, 0.3293, 0.0536], ["O", "1a", 0.5697, 0.9425, 0.7758], ["O", "1a", 0.6293, 0.5988, 0.8675], ["O", "1a", 0.6758, 0.0567, 0.2336], ["O", "1a", 0.8312, 0.3303, 0.564]], "relaxed_in": "r²SCAN", "starting_structure": "a calculated one from the Materials Project"}, "values": {"bulk_modulus_GPa": 20.1, "shear_modulus_GPa": 15.1, "young_modulus_GPa": 36.2, "poisson_ratio": 0.2, "elastically_stable": true, "elastic_constants_GPa": {"C11": 27.3, "C12": 7.6, "C13": 10.7, "C22": 50.4, "C23": 8.0, "C33": 62.2, "C44": 23.8, "C55": 9.8, "C66": 11.6, "C14": 0.2, "C15": 0.1, "C16": 1.5, "C24": -0.1, "C25": 3.1, "C26": -1.7, "C34": 2.5, "C35": 1.5, "C36": -3.1, "C45": -1.4, "C46": 0.0, "C56": 1.3}, "density_g_per_cm3": 5.2, "hydrostatic_bulk_modulus_GPa": 18.9, "bulk_modulus_bounds_GPa": [18.9, 21.4], "shear_modulus_bounds_GPa": [13.5, 16.6], "universal_anisotropy_index": 1.3, "bulk_over_shear_modulus": 1.34, "young_moduli_along_x_y_z_GPa": [24.2, 46.5, 55.9], "linear_compressibilities_along_x_y_z_per_TPa": [28.8, 14.5, 9.58], "longitudinal_sound_speed_km_per_s": 2.78, "transverse_sound_speed_km_per_s": 1.7, "mean_sound_speed_km_per_s": 1.88, "debye_temperature_K": 219, "minimum_lattice_thermal_conductivity_W_per_m_K": 0.53}, "ground_state": {"method": "r²SCAN", "program": "dft", "energy_above_hull_meV_per_atom": 0, "magnetic_order": "none"}, "run_times": {"this_property": ["r²SCAN relaxation in a fixed cell for the elastic constants, 13 runs (18 atoms, 60 k-points): from 24 s (3 steps) to 75 s (7 steps) on 16 vCPUs (AMD EPYC), summing to 11 min."]}}